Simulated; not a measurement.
{"formula": "Sr(PF6)2", "space_group": "P-4m2", "property": "orbital make-up of the electronic states", "method": {"name": "r²SCAN+rVV10, with Löwdin's projections of the states", "program": "our DFT code", "known_error": "In our tests on 61 crystals, our DFT code and VASP agreed within 0.05 eV on a centre and 1 point on a share nine times in ten, but another choice of orbitals often changes a share by 10 to 60% of itself, and typically moves a centre by 0.1 eV, or by 0.3 for an early metal's d and 0.7 for a metal's p."}, "notes": ["Our DFT code projects the states on free atoms' orbitals, made orthogonal by Löwdin's method, and our own script averages over energy, so counts and shares are approximate.", "A shell's centre is the mean energy of the middle 80% of its filled states, over all its element's atoms, and its marks are the means around their 10% and 90% points. Its count includes its share of the bonds, so a formally empty shell has one too.", "What a shell has below the lowest energy that is counted, as in the 2s bands of N, O and F, is left out, so its count can be short.", "Energies are from the valence-band top, and states are counted down to −12 eV. A shell may have gaps between its marks, so its centre is a mean and needn't be a level. Weight in a distant band can pull a mark far out, and the centre too.", "The shares of the highest filled and the lowest empty state are means over any states that are degenerate with them. Those within 0.3 eV can differ, since a flatter band nearby can outweigh that state.", "The empty d shell of Sr is projected on for the shares, and not for the counts.", "The d shell of Sr is wide enough to take in part of the neighbours' states, so its weight in the filled states can be too high.", "The remaining notes are on the crystal's structure and ground state.", "The gap of a halide in r²SCAN+rVV10 is typically 25 to 35% too narrow, by our tests."], "caution": "Some of these results are doubtful; see the notes after them.", "values": {"filled_shells": {"P 3p": {"electrons_per_atom": 0.8, "centre_eV": -5.26, "lower_mark_eV": -5.5, "upper_mark_eV": -4.9}, "F 2p": {"electrons_per_atom": 5.5, "centre_eV": -2.22, "lower_mark_eV": -5.5, "upper_mark_eV": -0.3}}, "shares_within_0.3_eV_of_the_valence_band_top_percent": {"F 2p": 100}, "shares_within_0.3_eV_of_the_conduction_band_bottom_percent": {"F 2p": 14, "P 3p": 1, "the rest": 86}, "shares_of_the_highest_filled_state_percent": {"F 2p": 100}, "shares_of_the_lowest_empty_state_percent": {"F 2p": 12, "the rest": 88}}, "structure": {"cell": {"a": 5.287, "c": 7.304}, "sites": [["Sr", "1a", 0, 0, 0], ["P", "2g", 0, 0.5, 0.2646], ["F", "2g", 0, 0.5, 0.0315], ["F", "2g", 0, 0.5, 0.4773], ["F", "8l", 0.2143, 0.2824, 0.2514]], "relaxed_in": "r²SCAN+rVV10", "starting_structure": "a calculated one, made by putting other elements into a structure from the Materials Project or the Crystallography Open Database and relaxing it with the learned potential PET-OMat"}, "ground_state": {"method": "r²SCAN+rVV10", "program": "our DFT code", "energy_above_hull_meV_per_atom": 3, "magnetic_order": "none"}, "notes_on_the_results": {"notes": ["The rest of the states lies in shells that aren't named, such as most elements' outer s, or in no orbital, as between the atoms. At the conduction-band bottom it is so large that the named shells are a poor description. Most metals' empty p shells aren't projected on, so their neighbours' counts and shares take in part of that weight."]}, "run_times": {"this_property": ["Our DFT code, r²SCAN+rVV10 single point with density of states, 2 runs (15 atoms, 100 k-points, 968-point k-mesh for the density of states): 19 s each on 16 vCPUs (AMD EPYC).", "Of these, the runs added for the analysis of the shells (methods run: r²SCAN+rVV10) used 5.1 vCPU-minutes.", "Of these, the runs added for the analysis of the band edges (methods run: r²SCAN+rVV10) used 5.1 vCPU-minutes.", "A calculation may also rest on runs that weren't added for it."]}}